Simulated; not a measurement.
{"material": "monolayer GaS on Ni(100)", "family": "contacts to monolayer semiconductors", "design": {"channel": "GaS", "contact": "Ni", "face": "(100)"}, "system": "monolayer GaS on Ni(100)", "channel": "GaS", "contact": "Ni", "contact_structure": "fcc", "contact_face": "(100)", "method": "One unstrained sheet on a slab of the contact, relaxed in r²SCAN+rVV10 by our DFT code, with 0.1 eV of Gaussian smearing, from a structure that the learned potential PET-MAD had chosen and relaxed. The free sheet's HSE06 band edges, with spin–orbit shifts from r²SCAN in VASP, are placed by the electrostatic potential at the sheet's innermost atoms. The values are the cells' weighted mean.", "check_against_measurements": {"summary": "Against published spectra of 18 monolayers on clean conductors (such as those of Bruix et al.), hole barriers were 0.20 eV off (root mean square, and 0.64 at worst), and the change from one channel to another 0.13 eV off, while three monolayer transistors' electron barriers (Xing et al. and Liu et al.) were 0.16 to 0.63 eV under the calculated ones. The change from one contact to another is much less sure: in those spectra it was 0.23 eV off, no better than predicting no change (0.20), and in devices, mostly of thicker flakes that were calculated as one sheet, it was 0.34 eV off against 0.42, a gain that rests on one laboratory's series, with only 5 of 14 large calculated changes measured at half their size or more. One more measured contact gave no result, as its relaxation didn't settle. A later comparison, with one spectrum each of MoSSe, WSSe, PtTe₂, phosphorene, arsenene and PbI₂ (such as that of Sakano et al.), was worse: their hole barriers were 0.38 eV off (0.73 for phosphorene), and a change of channel 0.41 eV, against 0.73 for predicting none. Beyond those, only the dichalcogenides of Mo and W, PtSe₂, InSe and GaSe were compared. The other properties, the metallic compounds and most of the other contacts weren't.", "properties": {"electron barrier": {"bar": "missed, with an error of 0.23 eV in a change of contact in spectra, against 0.20 for predicting no change, though it met the bar in devices and, over all the spectra, for a change of channel", "least_change_taken_as_resolved": "0.45 eV"}, "hole barrier": {"bar": "missed, with an error of 0.23 eV in a change of contact in spectra, against 0.20 for predicting no change, though it met the bar in devices and, over all the spectra, for a change of channel", "least_change_taken_as_resolved": "0.45 eV"}}, "failed": {"a barrier's change between two contacts, against spectra": "an error in a change of 0.23 eV, against a bar of 0.40 and 0.20 for predicting no change, though it beat that against devices"}}, "limits": "This is an ideal, clean and static contact to an undoped sheet, unlike a metal that is evaporated straight onto one. The free sheet's edges are moved rigidly, which leaves out the contact's screening of the gap and the mixing of their states. Barriers read from transistors can be far lower. Only pure Fe, Co and Ni have spin, and no charge density wave is looked for, though a contact's free top layer can relax into one. The sheet can shift one thin slab's work function by up to about 0.3 eV.", "caution": "Some of these results are doubtful; see the notes after them.", "definitions": "The electron barrier is the sheet's conduction edge less the Fermi level, and the hole barrier the Fermi level less its valence edge. The spacing is between the two facing planes of atoms. The work of separation parts the two without letting either relax.", "free_sheet": {"structure": "GaSe type", "lattice_A": [3.576, 3.576], "ionisation_energy_eV": 6.808, "electron_affinity_eV": 3.534}, "values": {"electron_barrier_eV": 0.857, "hole_barrier_eV": 2.417, "work_function_of_slab_underside_eV": 5.028, "vacuum_level_change_on_adding_sheet_eV": -0.633, "rigid_work_of_separation_J_per_m2": 1.255, "spacing_between_outer_planes_A": 1.978}, "cells": [{"contact_thickness": "5 planes", "contact_strains": [0.0317, -0.0073], "area_A2": 55.37, "weight": 0.5, "values": {"electron_barrier_eV": 0.865, "hole_barrier_eV": 2.41, "work_function_of_slab_underside_eV": 5.039, "vacuum_level_change_on_adding_sheet_eV": -0.637, "rigid_work_of_separation_J_per_m2": 1.254, "spacing_between_outer_planes_A": 1.979}, "largest_force_eV_per_A": 0.01, "structure_from_learned_potential": {"cell_A": [[3.576, 0.0, 0.0], [-1.788, 15.484, 0.0], [0.0, 0.0, 27.424]], "symbols": ["Ga", "Ga", "S", "S", "Ga", "Ga", "S", "S", "Ga", "Ga", "S", "S", "Ga", "Ga", "S", "S", "Ga", "Ga", "S", "S", "Ni", "Ni", "Ni", "Ni", "Ni", "Ni", "Ni", "Ni", "Ni", "Ni", "Ni", "Ni", "Ni", "Ni", "Ni", "Ni", "Ni", "Ni", "Ni", "Ni", "Ni", "Ni", "Ni", "Ni", "Ni", "Ni", "Ni", "Ni", "Ni", "Ni", "Ni", "Ni", "Ni", "Ni", "Ni", "Ni", "Ni", "Ni", "Ni", "Ni", "Ni", "Ni", "Ni", "Ni", "Ni"], "positions_A": [[-0.835, 2.08, 19.183], [-0.882, 2.09, 16.712], [-0.818, 4.124, 20.319], [-0.821, 4.195, 15.61], [0.973, 5.178, 19.257], [0.949, 5.223, 16.782], [0.966, 7.211, 20.412], [0.942, 7.306, 15.65], [-0.823, 8.255, 19.34], [-0.812, 8.254, 16.877], [-0.8, 10.326, 20.424], [-0.772, 10.31, 15.759], [0.993, 11.352, 19.332], [0.996, 11.335, 16.877], [0.975, 13.446, 20.355], [1.008, 13.329, 15.621], [-0.814, 14.443, 19.227], [-0.789, 14.409, 16.748], [-0.833, 16.531, 20.268], [-0.901, 16.481, 15.595], [1.773, 1.723, 13.714], [0.026, 0.015, 13.718], [1.829, 5.142, 13.734], [-0.01, 3.427, 13.705], [1.768, 8.581, 13.744], [0.038, 6.867, 13.709], [1.771, 12.067, 13.746], [-0.055, 10.322, 13.735], [0.031, 13.783, 13.716], [-0.019, 1.727, 12.023], [1.807, -0.005, 12.022], [0.026, 5.163, 12.026], [1.772, 3.43, 12.027], [-0.011, 8.609, 12.033], [1.82, 6.871, 12.039], [-0.011, 12.038, 12.034], [1.75, 10.324, 12.059], [1.817, 13.772, 12.036], [1.788, 1.72, 10.335], [3.576, 0.0, 10.335], [1.788, 5.161, 10.335], [0.0, 3.441, 10.335], [1.788, 8.602, 10.335], [0.0, 6.882, 10.335], [1.788, 12.043, 10.335], [0.0, 10.323, 10.335], [0.0, 13.764, 10.335], [0.0, 1.72, 8.637], [0.0, 15.484, 8.637], [0.0, 5.161, 8.637], [1.788, 3.441, 8.637], [0.0, 8.602, 8.637], [1.788, 6.882, 8.637], [0.0, 12.043, 8.637], [1.788, 10.323, 8.637], [1.788, 13.764, 8.637], [1.788, 1.72, 7.0], [0.0, 0.0, 7.0], [1.788, 5.161, 7.0], [0.0, 3.441, 7.0], [1.788, 8.602, 7.0], [0.0, 6.882, 7.0], [1.788, 12.043, 7.0], [0.0, 10.323, 7.0], [0.0, 13.764, 7.0]]}, "structure_after_dft": {"cell_A": [[3.576, 0.0, 0.0], [-1.788, 15.484, 0.0], [0.0, 0.0, 27.424]], "symbols": ["Ga", "Ga", "S", "S", "Ga", "Ga", "S", "S", "Ga", "Ga", "S", "S", "Ga", "Ga", "S", "S", "Ga", "Ga", "S", "S", "Ni", "Ni", "Ni", "Ni", "Ni", "Ni", "Ni", "Ni", "Ni", "Ni", "Ni", "Ni", "Ni", "Ni", "Ni", "Ni", "Ni", "Ni", "Ni", "Ni", "Ni", "Ni", "Ni", "Ni", "Ni", "Ni", "Ni", "Ni", "Ni", "Ni", "Ni", "Ni", "Ni", "Ni", "Ni", "Ni", "Ni", "Ni", "Ni", "Ni", "Ni", "Ni", "Ni", "Ni", "Ni"], "positions_A": [[-0.854, 2.061, 19.265], [-0.892, 2.064, 16.812], [-0.849, 4.112, 20.368], [-0.83, 4.15, 15.665], [0.941, 5.158, 19.311], [0.928, 5.17, 16.86], [0.93, 7.203, 20.429], [0.878, 7.249, 15.722], [-0.861, 8.248, 19.371], [-0.866, 8.243, 16.926], [-0.825, 10.316, 20.442], [-0.786, 10.304, 15.781], [0.968, 11.345, 19.363], [0.974, 11.338, 16.922], [0.938, 13.429, 20.391], [0.947, 13.364, 15.69], [-0.854, 14.44, 19.291], [-0.839, 14.425, 16.838], [-0.854, 16.515, 20.343], [-0.911, 16.485, 15.651], [1.774, 1.71, 13.724], [0.003, 0.023, 13.716], [1.81, 5.141, 13.727], [0.001, 3.448, 13.713], [1.777, 8.594, 13.712], [0.03, 6.883, 13.727], [1.792, 12.066, 13.719], [-0.046, 10.319, 13.746], [0.033, 13.763, 13.724], [-0.026, 1.727, 12.029], [1.808, -0.004, 12.031], [0.027, 5.167, 12.032], [1.766, 3.435, 12.033], [-0.013, 8.608, 12.035], [1.827, 6.875, 12.041], [-0.008, 12.039, 12.036], [1.743, 10.324, 12.047], [1.826, 13.769, 12.036], [1.788, 1.72, 10.322], [3.576, 0.0, 10.322], [1.788, 5.161, 10.322], [0.0, 3.441, 10.322], [1.788, 8.602, 10.322], [0.0, 6.882, 10.322], [1.788, 12.043, 10.322], [0.0, 10.323, 10.322], [0.0, 13.764, 10.322], [0.0, 1.72, 8.586], [0.0, 15.484, 8.586], [0.0, 5.161, 8.586], [1.788, 3.441, 8.586], [0.0, 8.602, 8.586], [1.788, 6.882, 8.586], [0.0, 12.043, 8.586], [1.788, 10.323, 8.586], [1.788, 13.764, 8.586], [1.788, 1.72, 6.94], [0.0, 0.0, 6.94], [1.788, 5.161, 6.94], [0.0, 3.441, 6.94], [1.788, 8.602, 6.94], [0.0, 6.882, 6.94], [1.788, 12.043, 6.94], [0.0, 10.323, 6.94], [0.0, 13.764, 6.94]]}}, {"contact_thickness": "6 planes", "contact_strains": [0.0317, -0.0073], "area_A2": 55.37, "weight": 0.5, "values": {"electron_barrier_eV": 0.85, "hole_barrier_eV": 2.425, "work_function_of_slab_underside_eV": 5.018, "vacuum_level_change_on_adding_sheet_eV": -0.63, "rigid_work_of_separation_J_per_m2": 1.255, "spacing_between_outer_planes_A": 1.977}, "largest_force_eV_per_A": 0.008, "structure_from_learned_potential": {"cell_A": [[3.576, 0.0, 0.0], [-1.788, 15.484, 0.0], [0.0, 0.0, 29.132]], "symbols": ["Ga", "Ga", "S", "S", "Ga", "Ga", "S", "S", "Ga", "Ga", "S", "S", "Ga", "Ga", "S", "S", "Ga", "Ga", "S", "S", "Ni", "Ni", "Ni", "Ni", "Ni", "Ni", "Ni", "Ni", "Ni", "Ni", "Ni", "Ni", "Ni", "Ni", "Ni", "Ni", "Ni", "Ni", "Ni", "Ni", "Ni", "Ni", "Ni", "Ni", "Ni", "Ni", "Ni", "Ni", "Ni", "Ni", "Ni", "Ni", "Ni", "Ni", "Ni", "Ni", "Ni", "Ni", "Ni", "Ni", "Ni", "Ni", "Ni", "Ni", "Ni", "Ni", "Ni", "Ni", "Ni", "Ni", "Ni", "Ni", "Ni", "Ni"], "positions_A": [[0.984, 11.314, 21.038], [1.008, 11.296, 18.586], [0.973, 13.411, 22.043], [1.022, 13.278, 17.309], [2.76, 14.397, 20.904], [2.797, 14.363, 18.426], [2.737, 16.482, 21.958], [2.681, 16.45, 17.299], [0.947, 17.523, 20.885], [0.913, 17.54, 18.419], [0.963, 19.566, 22.02], [0.968, 19.644, 17.319], [2.754, 20.63, 20.967], [2.737, 20.67, 18.494], [2.743, 22.657, 22.132], [2.725, 22.749, 17.363], [0.953, 23.698, 21.056], [0.97, 23.686, 18.593], [0.979, 25.773, 22.131], [1.025, 25.745, 17.483], [1.779, 1.722, 15.423], [0.031, 0.012, 15.418], [1.829, 5.139, 15.447], [-0.004, 3.429, 15.408], [1.767, 8.574, 15.447], [0.034, 6.864, 15.415], [1.768, 12.063, 15.45], [-0.059, 10.313, 15.451], [0.029, 13.779, 15.418], [-0.015, 1.728, 13.728], [1.81, -0.005, 13.728], [0.024, 5.163, 13.732], [1.775, 3.432, 13.733], [-0.012, 8.608, 13.739], [1.818, 6.868, 13.746], [-0.016, 12.031, 13.742], [1.748, 10.322, 13.768], [1.814, 13.77, 13.738], [1.788, 1.72, 12.04], [3.576, 0.0, 12.04], [1.788, 5.161, 12.04], [0.0, 3.441, 12.04], [1.788, 8.602, 12.04], [0.0, 6.882, 12.04], [1.788, 12.043, 12.04], [0.0, 10.323, 12.04], [0.0, 13.764, 12.04], [0.0, 1.72, 10.338], [0.0, 15.484, 10.338], [0.0, 5.161, 10.338], [1.788, 3.441, 10.338], [0.0, 8.602, 10.338], [1.788, 6.882, 10.338], [0.0, 12.043, 10.338], [1.788, 10.323, 10.338], [1.788, 13.764, 10.338], [1.788, 1.72, 8.639], [0.0, 0.0, 8.639], [1.788, 5.161, 8.639], [0.0, 3.441, 8.639], [1.788, 8.602, 8.639], [0.0, 6.882, 8.639], [1.788, 12.043, 8.639], [0.0, 10.323, 8.639], [0.0, 13.764, 8.639], [0.0, 1.72, 7.0], [1.788, 0.0, 7.0], [0.0, 5.161, 7.0], [1.788, 3.441, 7.0], [0.0, 8.602, 7.0], [1.788, 6.882, 7.0], [0.0, 12.043, 7.0], [1.788, 10.323, 7.0], [1.788, 13.764, 7.0]]}, "structure_after_dft": {"cell_A": [[3.576, 0.0, 0.0], [-1.788, 15.484, 0.0], [0.0, 0.0, 29.132]], "symbols": ["Ga", "Ga", "S", "S", "Ga", "Ga", "S", "S", "Ga", "Ga", "S", "S", "Ga", "Ga", "S", "S", "Ga", "Ga", "S", "S", "Ni", "Ni", "Ni", "Ni", "Ni", "Ni", "Ni", "Ni", "Ni", "Ni", "Ni", "Ni", "Ni", "Ni", "Ni", "Ni", "Ni", "Ni", "Ni", "Ni", "Ni", "Ni", "Ni", "Ni", "Ni", "Ni", "Ni", "Ni", "Ni", "Ni", "Ni", "Ni", "Ni", "Ni", "Ni", "Ni", "Ni", "Ni", "Ni", "Ni", "Ni", "Ni", "Ni", "Ni", "Ni", "Ni", "Ni", "Ni", "Ni", "Ni", "Ni", "Ni", "Ni", "Ni"], "positions_A": [[0.961, 11.303, 21.065], [0.972, 11.304, 18.623], [0.933, 13.387, 22.09], [0.953, 13.327, 17.386], [2.718, 14.397, 20.987], [2.74, 14.391, 18.533], [2.714, 16.47, 22.043], [2.662, 16.457, 17.356], [0.925, 17.503, 20.969], [0.895, 17.517, 18.517], [0.932, 19.552, 22.078], [0.957, 19.606, 17.379], [2.722, 20.6, 21.023], [2.714, 20.618, 18.575], [2.708, 22.647, 22.138], [2.654, 22.696, 17.441], [0.917, 23.691, 21.077], [0.909, 23.692, 18.634], [0.956, 25.759, 22.145], [0.999, 25.751, 17.488], [1.772, 1.712, 15.434], [0.005, 0.02, 15.423], [1.812, 5.144, 15.437], [-0.004, 3.446, 15.423], [1.777, 8.598, 15.418], [0.037, 6.881, 15.439], [1.79, 12.069, 15.432], [-0.049, 10.32, 15.455], [0.033, 13.768, 15.433], [-0.023, 1.729, 13.736], [1.806, -0.004, 13.738], [0.023, 5.168, 13.74], [1.768, 3.434, 13.741], [-0.009, 8.607, 13.743], [1.825, 6.874, 13.75], [-0.01, 12.038, 13.745], [1.746, 10.326, 13.755], [1.821, 13.77, 13.743], [1.788, 1.72, 12.033], [3.576, 0.0, 12.033], [1.788, 5.161, 12.033], [0.0, 3.441, 12.033], [1.788, 8.602, 12.033], [0.0, 6.882, 12.033], [1.788, 12.043, 12.033], [0.0, 10.323, 12.033], [0.0, 13.764, 12.033], [0.0, 1.72, 10.319], [0.0, 15.484, 10.319], [0.0, 5.161, 10.319], [1.788, 3.441, 10.319], [0.0, 8.602, 10.319], [1.788, 6.882, 10.319], [0.0, 12.043, 10.319], [1.788, 10.323, 10.319], [1.788, 13.764, 10.319], [1.788, 1.72, 8.588], [0.0, 0.0, 8.588], [1.788, 5.161, 8.588], [0.0, 3.441, 8.588], [1.788, 8.602, 8.588], [0.0, 6.882, 8.588], [1.788, 12.043, 8.588], [0.0, 10.323, 8.588], [0.0, 13.764, 8.588], [0.0, 1.72, 6.944], [1.788, 0.0, 6.944], [0.0, 5.161, 6.944], [1.788, 3.441, 6.944], [0.0, 8.602, 6.944], [1.788, 6.882, 6.944], [0.0, 12.043, 6.944], [1.788, 10.323, 6.944], [1.788, 13.764, 6.944]]}}], "notes_on_the_results": {"notes": ["the sheet is chemically bound, by over 1 J/m², so mixed states may lie in its gap, and the barriers only say where the free sheet's edges would lie"]}, "run_times": ["starting structure from the learned potential PET-MAD, 2 runs (65 to 74 atoms): 69 to 80 s each on 16 vCPUs (AMD EPYC).", "r²SCAN+rVV10 relaxation in our DFT code, 2 runs (65 to 74 atoms): 893 to 2,624 s each on 60 vCPUs (AMD EPYC, Intel Xeon).", "r²SCAN+rVV10 single point in our DFT code, 2 runs (65 to 74 atoms): 1,195 to 1,396 s each on 60 vCPUs (AMD EPYC, Intel Xeon).", "r²SCAN+rVV10 single points on the whole and its two parts in our DFT code, 2 runs (65 to 74 atoms): 1,016 to 1,523 s each on 60 vCPUs (Intel Xeon)."]}